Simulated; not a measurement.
{"formula": "TaNi2Te2Se", "space_group": "P2_1/m", "property": "electric field gradients and quadrupole couplings", "method": {"name": "r²SCAN+rVV10", "program": "our DFT code", "known_error": "In our tests on 74 crystals, 83 quadrupole couplings of various elements lay typically 10% from the measured ones, and within 25% four times in five, though small ones can be far off."}, "notes": ["The gradients are for atoms at rest. Vzz is the tensor's principal value of largest size. A coupling is the size of eQVzz/h, for the isotope's tabulated quadrupole moment Q (Stone, IAEA, INDC(NDS)-0833, 2021). A site's number counts its element's sites in the structure's order.", "Spin–orbit coupling is left out, which can move the gradients at and beside Ta and Te. In our tests it moved some heavy elements' by next to nothing, and Bi's in Bi₂Se₃ by over half."], "caution": "Some of these results are doubtful; see the notes after them.", "structure": {"cell": {"a": 7.51, "b": 3.652, "c": 10.306, "beta": 109.91}, "sites": [["Ni", "2e", 0.0401, 0.25, 0.4349], ["Ni", "2e", 0.5907, 0.25, 0.0924], ["Ta", "2e", 0.2164, 0.25, 0.7019], ["Te", "2e", 0.5943, 0.25, 0.8448], ["Te", "2e", 0.7159, 0.25, 0.4968], ["Se", "2e", 0.9269, 0.25, 0.186]], "relaxed_in": "r²SCAN+rVV10", "starting_structure": "a calculated one from the Open Quantum Materials Database"}, "values": {"sites": {"Ni1": {"Vzz_1e21_V_per_m2": 2.64, "asymmetry": 0.12, "Vzz_axis": "at 58° to its shortest bond (to Se)", "isotope": "61Ni", "quadrupole_coupling_size_MHz": 10.3, "highest_NQR_line_MHz": 5.17}, "Ni2": {"Vzz_1e21_V_per_m2": -3.29, "asymmetry": 0.81, "Vzz_axis": "at 19° to its shortest bond (to Se)", "isotope": "61Ni", "quadrupole_coupling_size_MHz": 12.9, "highest_NQR_line_MHz": 7.11}, "Ta": {"Vzz_1e21_V_per_m2": -13.2, "asymmetry": 0.22, "isotope": "181Ta", "quadrupole_coupling_size_MHz": 1010, "highest_NQR_line_MHz": 215}, "Te1": {"Vzz_1e21_V_per_m2": -25.8, "asymmetry": 0.59}, "Te2": {"Vzz_1e21_V_per_m2": -22.6, "asymmetry": 0.22}, "Se": {"Vzz_1e21_V_per_m2": 12.4, "asymmetry": 0.14}}}, "ground_state": {"method": "r²SCAN+rVV10", "program": "our DFT code", "energy_above_hull_meV_per_atom": 6, "magnetic_order": "none"}, "notes_on_the_results": {"notes": ["By Löwdin's projections, Ni1's d orbitals hold 8.90 electrons, and dxy + dx²−y² − (dxz + dyz)/2 − dz² is +0.07, with z along the axis of Vzz; Ni2's d orbitals hold 8.92 electrons, and dxy + dx²−y² − (dxz + dyz)/2 − dz² is −0.06, with z along the axis of Vzz. These counts move charge from anions to cations, so they compare only between sites with like neighbours, and to about 0.03 electron. A positive imbalance makes Vzz more positive, but uneven p orbitals, which aren't counted, often outweigh it.", "The gradient at Ni1 and Ni2 is less sure than the known error says. In our repeats of gradients over 0.3 × 10²¹ V/m² that passed our other checks, our DFT code's and VASP's sizes differed by over a quarter at 17 of 48 sites of Ni and 12 of 44 of Ir, against 4% of all others.", "At Ta, Te1, Te2 and Se, a coarser mesh of k-points may change the gradient by up to a quarter, or by 0.04 × 10²¹ V/m² where it is small.", "Where the asymmetry is near 1, Vzz's sign and axis say little."]}, "run_times": {"this_property": ["Our DFT code, r²SCAN+rVV10 single point with electric field gradients, 2 runs (12 atoms): 22 s (336 k-points) and 34 s (770 k-points) on 16 vCPUs (AMD EPYC).", "Our DFT code, r²SCAN+rVV10 single point (12 atoms, 336 k-points): 37 s on 16 vCPUs (AMD EPYC).", "Together these used 25 vCPU-minutes."]}}